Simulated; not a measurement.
{"formula": "Sb3Se2", "space_group": "R-3m", "property": "relaxed structure and formation energy", "method": {"name": "r²SCAN+rVV10", "program": "dft", "known_error": "On layered crystals in our tests, it missed measured formation enthalpies by 0.08 eV per atom and volumes by 1.9% on average. Its competing phases and elements may have used one too. Put on one zero, their energies agreed within 0.13 meV per atom in nine of ten, but about one magnetic run in fifty ended in another state."}, "notes": ["A learned potential took the relaxation's first steps, and DFT finished it. No distortion of lower symmetry was looked for, except any that an order of spins or orbitals brings, so the crystal may be unstable against one.", "The values with spin–orbit coupling rest on a further run, with no atom moved. All the others leave it out.", "The hull is built from a list of measured and predicted phases of these elements, in the same method. Most of those were relaxed by a learned potential and then loosely by DFT, which in a few left the potential's cell as it was.", "The states at the Fermi level are averaged over about 0.1 eV.", "A label such as Sb1 counts that element's sites, in the structure's order.", "The formation energy is relative to rhombohedral Sb and trigonal Se.", "Our list of phases has no other structure of this formula, so none was compared."], "caution": "Some of these results are doubtful; see the notes after them.", "values": {"formation_energy_eV_per_atom": -0.125, "energy_above_hull_meV_per_atom": 68, "cohesive_energy_eV_per_atom": 2.88, "band_gap_eV": 0.0, "states_at_fermi_level_per_eV_per_atom": 0.58, "unenhanced_sommerfeld_coefficient_mJ_per_K2_per_mol_of_atoms": 1.38, "density_g_per_cm3": 6.27, "volume_Å3_per_atom": 27.71, "magnetic_order": "none", "formation_energy_with_spin_orbit_eV_per_atom": -0.121, "band_gap_with_spin_orbit_eV": 0.0, "states_at_fermi_level_with_spin_orbit_per_eV_per_atom": 0.59, "dimensions_of_bonding": 2, "is_polar": false, "nearest_neighbours_Å": {"Sb–Sb": 2.86, "Sb–Se": 2.87}, "neighbours": {"Sb1": "6 Se at 2.87 Å [SbSe₆ octahedron]", "Sb2": "3 Sb at 2.86 Å and 3 Se at 3.32 Å", "Se": "6 Sb (3 at 2.87 and 3 at 3.32 Å)"}, "lowest_mixture_of_other_formulas": [{"formula": "Sb2Se3", "space_group": "Pnma", "share_of_atoms": 0.667, "formation_energy_eV_per_atom": -0.289, "structure_is_from": "the Materials Project"}, {"formula": "Sb", "share_of_atoms": 0.333}], "energy_above_that_mixture_meV_per_atom": 68}, "structure": {"cell": {"a": 4.086, "c": 28.74}, "sites": [["Sb", "3a", 0, 0, 0], ["Sb", "6c", 0, 0, 0.1949], ["Se", "6c", 0, 0, 0.3903]], "relaxed_in": "r²SCAN+rVV10", "before_relaxation": {"source": "a calculated one from the Alexandria database", "space_group": "R-3m", "cell": {"a": 4.169, "c": 28.181}, "sites": [["Sb", "3a", 0, 0, 0], ["Sb", "6c", 0, 0, 0.1956], ["Se", "6c", 0, 0, 0.3916]]}}, "notes_on_the_results": {"notes": ["In a separate calculation of its elastic constants at 0 K, a strain lowered the structure's energy, so it came out mechanically unstable. These values are for it undistorted.", "The strongest bonds, judged by their lengths, form layers, and the shortest contact between those is Sb–Se at 3.32 Å. The longer bonds between the layers would make it count as three-dimensional if all were about 0.1 Å shorter, so calling it layered says little about how firmly the layers hold.", "No moments survive from a start with parallel spins."]}, "run_times": {"relaxation_and_ground_state": ["The learned potential PET-MAD, first guess at the structure, which DFT may not use (5 atoms): 12 s on 4 vCPUs (AMD EPYC).", "r²SCAN+rVV10 single point, 3 runs (5 atoms): from 5 s (100 k-points, spin-polarised) to 15 s (338 k-points, spin-polarised, light settings) on 4 vCPUs, summing to 25 s.", "r²SCAN+rVV10 relaxation, 2 runs (5 atoms): 15 s (338 k-points, 8 steps) and 25 s (722 k-points, 6 steps) on 4 vCPUs (Intel Xeon 6975P-C).", "r²SCAN+rVV10 single point with band energies (5 atoms, 392 k-points, bands at 208 k-points): 11 s on 4 vCPUs (AMD EPYC 9R45).", "r²SCAN+rVV10 single point with density of states (5 atoms, 144 k-points, 1,152-point k-mesh for the density of states): 9 s on 4 vCPUs (Intel Xeon 6975P-C).", "r²SCAN+rVV10+SOC single point with density of states (5 atoms, 144 k-points, 1,152-point k-mesh for the density of states): 24 s on 4 vCPUs (Intel Xeon 6975P-C).", "Together these used 8.1 vCPU-minutes."]}}